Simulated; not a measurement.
{"formula": "EuNi2P2", "space_group": "I4/mmm", "property": "magnetic ground state among collinear orders", "method": {"name": "r²SCAN", "program": "dft", "known_error": "On compounds whose moments are Eu's in our tests, it told rightly whether a magnet has a net moment or is an antiferromagnet in 40 of 65, gave a net moment to 25 of the 51 antiferromagnets, and gave moments to all 6 that have no magnetic order. Its competing phases and elements may have used one too. Put on one zero, their energies agreed within 0.13 meV per atom in nine of ten, but about one magnetic run in fifty ended in another state."}, "notes": ["The moments are spins alone, and a site's is that within a sphere whose radius is about 0.4 of its atom's shortest bond.", "r²SCAN puts Eu's filled 4f levels too high, which narrows the gap of a compound of divalent Eu or closes it, and its volume can be 5% too small.", "r²SCAN can choose the wrong magnetic order in a metal."], "caution": "Some of these results are doubtful; see the notes after them.", "values": {"magnetic_order": "antiferromagnetic", "kind_of_order_is_decided_in_this_method": true, "net_moment_μB_per_formula_unit": 0.0, "site_moments_μB": {"Eu": [6.63, -6.63]}, "list_of_orders": [{"order": "the ground state's order (spins opposed in none of the Eu–Eu pairs at 3.93 Å and all at 5.49 Å)", "energy_meV_per_magnetic_atom": -19.6}, {"order": "spins opposed in all of the Eu–Eu pairs at 3.93 Å and half at 5.49 Å", "energy_meV_per_magnetic_atom": -14.6}, {"order": "spins opposed in half of the Eu–Eu pairs at 3.93 Å and half at 5.49 Å", "energy_meV_per_magnetic_atom": -9.9}, {"order": "parallel spins", "energy_meV_per_magnetic_atom": 0}]}, "structure": {"cell": {"a": 3.928, "c": 9.483}, "sites": [["Eu", "2a", 0, 0, 0], ["Ni", "4d", 0, 0.5, 0.25], ["P", "4e", 0, 0, 0.3717]], "relaxed_in": "r²SCAN", "starting_structure": "a measured one from the Crystallography Open Database"}, "measured": ["Measurements find no magnetic order, down to 0.08 K, from the heat capacity (quoted by Higa et al., arXiv:1809.00660, 2018)."], "ground_state": {"method": "r²SCAN", "program": "dft", "energy_above_hull_meV_per_atom": 0}, "notes_on_the_results": {"notes": ["By their coarse meshes of k-points, the list's energies can be several meV off.", "Spins are parallel out to 3.93 Å, and opposed in all of the Eu–Eu pairs at 5.49 Å and in none at 5.55 Å. The spins form alternating (001) layers, 4.7 Å apart.", "This is the lowest state found from four collinear starts. The list's distances and energies, per Eu, are from rougher runs with fewer k-points, on the structure relaxed from parallel spins. With the full k-points, and relaxed only where that promised a gain, this state lies 17.7 meV per Eu below parallel spins. Relaxing this order promised next to no gain, so its structure is the one to which the parallel start relaxed."]}}